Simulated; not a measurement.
{"formula": "Sc6Co2Pt", "space_group": "Immm", "property": "a calculation that gave no result", "of": {"calculation": "a calculation of field gradients", "settings": {"element": "Pt", "spin_orbit": false}}, "method": {"name": "a calculation of field gradients, for the crystal as relaxed in r²SCAN", "program": "dft"}, "notes": ["The remaining notes are on the crystal's structure and ground state.", "r²SCAN puts the magnetic metals Cr, Fe and Co too low in energy beside many of their compounds, so one that has been made can seem unstable, most of all where that element is among its competing phases.", "r²SCAN can give a metal moments that are too large, or that the real one lacks, and can choose the wrong order."], "structure": {"cell": {"a": 8.646, "b": 8.807, "c": 8.935}, "sites": [["Sc", "8l", 0, 0.1963, 0.1726], ["Sc", "8m", 0.3058, 0, 0.2502], ["Sc", "8n", 0.3184, 0.2698, 0], ["Co", "4e", 0.1529, 0, 0], ["Co", "4i", 0, 0, 0.3815], ["Pt", "2b", 0, 0.5, 0.5], ["Pt", "2d", 0.5, 0, 0.5]], "relaxed_in": "r²SCAN", "starting_structure": "a calculated one from the Alexandria database"}, "ground_state": {"method": "r²SCAN", "program": "dft", "energy_above_hull_meV_per_atom": 38, "magnetic_order": "antiferromagnetic"}, "notes_on_the_results": {"notes": ["The electrons settled in another state when they were calculated again."]}, "run_times": {"this_calculation": ["r²SCAN single point with electric field gradients, 2 runs (36 atoms, 150 k-points, spin-polarised, 800 eV cutoff): 12 to 54 min each on 32 vCPUs (Intel Xeon).", "r²SCAN single point with electric field gradients (36 atoms, 150 k-points, spin-polarised, 800 eV cutoff): 22 min on 16 vCPUs (AMD EPYC).", "r²SCAN single point with electric field gradients, with its SCF unconverged (36 atoms, 150 k-points, spin-polarised, 800 eV cutoff): 20 min on 16 vCPUs (AMD EPYC).", "Together these used 47 vCPU-hours."]}}